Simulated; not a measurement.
{"formula": "Li2AgCuS2", "space_group": "Ibam", "property": "refractive index and optical absorption", "method": {"name": "r²SCAN by independent particles, moved to HSE06's gap, without excitons, local fields, phonons or spin–orbit coupling", "program": "dft", "known_error": "In our tests on 54 crystals with direct gaps over 1.2 eV, it missed the refractive index measured below the gap by 3% on average, while Abbe numbers were about a quarter too high, and absorption near the edge was often only half the measured."}, "notes": ["The onsets share the error of HSE06's gap. In our tests on 80 compounds of Cu or Ag, HSE06 missed the measured gap by 0.35 eV on average, and was usually too narrow.", "Coordinates of k are in the reciprocal axes of the conventional cell.", "The remaining notes are on the crystal's structure and ground state.", "r²SCAN puts Cu's and Ag's filled d levels too high, so such a compound's gap is typically 0.6 to 1.1 eV too narrow, and can close."], "structure": {"cell": {"a": 5.652, "b": 11.677, "c": 6.148}, "sites": [["Li", "8g", 0, 0.2539, 0.25], ["Ag", "4a", 0, 0, 0.25], ["Cu", "4d", 0.5, 0, 0], ["S", "8j", 0.2516, 0.1411, 0]], "relaxed_in": "r²SCAN", "starting_structure": "a calculated one, made by putting other elements into a structure from the Materials Project or the Crystallography Open Database and relaxing it with the learned potential PET-OMat"}, "values": {"refractive_index_at_long_wavelengths": 2.27, "electronic_permittivity": 5.17, "refractive_index_at_589_nm": 2.38, "refractive_index_at_589_nm_by_polarisation": {"along a": 2.37, "along b": 2.39, "along c": 2.39}, "birefringence_at_long_wavelengths": 0.014, "birefringence_at_589_nm": 0.019, "abbe_number": 16, "onset_of_direct_absorption_at_1_per_μm_eV": 3.7, "onset_above_band_gap_eV": 0.77, "onset_of_direct_absorption_at_10_per_μm_eV": 4.13, "direct_absorption_at_589_nm_per_μm": 0, "efficiency_of_an_ideal_solar_cell_0.5_μm_thick_by_direct_absorption_percent": 0.5}, "ground_state": {"method": "r²SCAN", "program": "dft", "energy_above_hull_meV_per_atom": 29, "magnetic_order": "none"}, "notes_on_the_results": {"notes": ["Every transition is moved up by 0.86 eV, which makes the least direct gap 3.41 eV, as in HSE06. The band gap in HSE06 is 2.93 eV, and without phonons nothing is absorbed between the two.", "The transition across r²SCAN's least direct gap, at the zone-boundary point k = (0, 1, 0), is weak: its Kane energy 2|p|²/m is 0.02 eV, as a mean over polarisations (0.00 along a, 0.05 along b and 0.00 along c). The first transition at that point whose mean Kane energy is 1 eV or more lies 0.59 eV higher.", "Some polarisation reaches 1 per μm at 3.64 eV, and at 3.79 eV all of them do, a spread of 0.15 eV. By axis, it is first reached at 3.65 eV along a, 3.64 eV along b and 3.79 eV along c.", "Up to 10 eV, the mean ε₂, smoothed by 0.1 eV, has peaks of 8.2 at 4.9 eV and 8.6 at 8.3 eV.", "Sunlight (AM1.5G) offers 2.3 mA/cm² above the band gap of 2.93 eV, of which a film 500 nm thick on a mirror, with no reflection at its front, absorbs 0.2 by direct transitions. With only the radiative loss of a perfect absorber with that gap, a film's efficiency would be 0.5%. With so indirect a gap a real film also absorbs with a phonon's help, as silicon does, and could be far more efficient."]}, "run_times": {"this_property": ["HSE06 single point (12 atoms, 48 k-points): 19 s on 16 vCPUs (Intel Xeon).", "r²SCAN single point with independent-particle optics (12 atoms, 75 k-points, 98 bands, k·p interpolation between the k-points): 58 s on 4 vCPUs (Intel Xeon).", "r²SCAN single point with independent-particle optics (12 atoms, 75 k-points, 1 k-point for the optics, 21 empty bands): 19 s on 4 vCPUs (Intel Xeon).", "Together these used 10 vCPU-minutes."]}}